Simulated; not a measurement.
{"formula": "Mg5MnCl12", "space_group": "C2/m", "property": "orbital make-up of the electronic states", "method": {"name": "r²SCAN+U+rVV10 (U = 1.7 eV on Mn), with Löwdin's projections of the states", "program": "our DFT code", "known_error": "In our tests on eleven compounds of Cr to Ni, VASP's U, which acts on other orbitals than our DFT code's, gave the d states 1 to 9 points more of the valence edge, in one made the lowest empty state another band's, and moved the d states' centre up by up to 0.4 eV and the anion's p down by up to 0.6 in the five where those were compared, while another choice of orbitals often changes a share by 10 to 60% of itself."}, "notes": ["Our DFT code projects the states on free atoms' orbitals, made orthogonal by Löwdin's method, and our own script averages over energy, so counts and shares are approximate.", "A shell's centre is the mean energy of the middle 80% of its filled states, over all its element's atoms, and its marks are the means around their 10% and 90% points. Its count includes its share of the bonds, so a formally empty shell has one too.", "Energies are from the valence-band top, and states are counted down to −12 eV, or −17 for Cl 3p. A shell may have gaps between its marks, so its centre is a mean and needn't be a level. Weight in a distant band can pull a mark far out, and the centre too.", "The U lowers the filled states of the shell that it acts on and raises the empty ones, so these figures depend on its size.", "The shares of the highest filled and the lowest empty state are means over any states that are degenerate with them. Those within 0.3 eV can differ, since a flatter band nearby can outweigh that state.", "The rest of the states lies in shells that aren't named, such as most elements' outer s, or in no orbital, as between the atoms. Most metals' empty p shells aren't projected on, so their neighbours' counts and shares take in part of that weight.", "The remaining notes are on the crystal's structure and ground state.", "In our tests on five chlorides and bromides, the gap in r²SCAN with a U was up to 1.5 eV too narrow.", "r²SCAN+U+rVV10 can choose the wrong magnetic order, or give one to a crystal that really has none."], "caution": "The crystal's structure or ground state is in some doubt; see the notes after the results.", "structure": {"cell": {"a": 6.294, "b": 10.902, "c": 11.847, "beta": 100.19}, "sites": [["Mg", "2a", 0, 0, 0], ["Mg", "4g", 0, 0.3334, 0], ["Mg", "4h", 0, 0.1667, 0.5], ["Mn", "2d", 0, 0.5, 0.5], ["Cl", "4i", 0.2012, 0, 0.6184], ["Cl", "4i", 0.3724, 0, 0.1171], ["Cl", "8j", 0.1278, 0.1666, 0.8831], ["Cl", "8j", 0.2085, 0.3309, 0.6184]], "relaxed_in": "r²SCAN+U+rVV10 (U = 1.7 eV on Mn)", "starting_structure": "a calculated one from the Alexandria database"}, "values": {"filled_shells": {"Mn 3d": {"electrons_per_atom": 5.2, "centre_eV": -2.58, "lower_mark_eV": -4.0, "upper_mark_eV": -0.4}, "Cl 3p": {"electrons_per_atom": 5.7, "centre_eV": -2.33, "lower_mark_eV": -3.9, "upper_mark_eV": -1.2}}, "shares_within_0.3_eV_of_the_valence_band_top_percent": {"Cl 3p": 64, "Mn 3d": 35, "the rest": 1}, "shares_within_0.3_eV_of_the_conduction_band_bottom_percent": {"Mn 3d": 91, "Cl 3p": 2, "the rest": 7}, "shares_of_the_highest_filled_state_percent": {"Cl 3p": 66, "Mn 3d": 33, "the rest": 1}, "shares_of_the_lowest_empty_state_percent": {"Mn 3d": 87, "Cl 3p": 1, "the rest": 12}, "other_spins_edge_below_the_valence_band_top_eV": 0.78, "other_spins_edge_above_the_conduction_band_bottom_eV": 0.66, "top_and_bottom_have_opposite_spins": true}, "ground_state": {"method": "r²SCAN+U+rVV10", "program": "our DFT code", "energy_above_hull_meV_per_atom": 1, "magnetic_order": "ferromagnetic", "kind_of_order_is_decided_in_this_method": false}, "notes_on_the_results": {"notes": ["The remaining notes are on the crystal's structure and ground state.", "The magnetic order is undecided, since the lowest states are too close to rank with confidence."]}, "run_times": {"this_property": ["Our DFT code, r²SCAN+U+rVV10 single point with density of states (18 atoms, 75 k-points, 605-point k-mesh for the density of states, spin-polarised): 84 s on 16 vCPUs (Intel Xeon)."]}}